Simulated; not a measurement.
{"formula": "Cs3Y2ScS6", "space_group": "C2/m", "property": "band gap", "method": {"name": "HSE06, without phonons or spin–orbit coupling, but for the values that name the coupling", "program": "dft", "known_error": "In our tests on 150 semiconductors to which it gave 1 to 4 eV, HSE06 missed the measured gap by 0.3 eV on average, and was up to about 1 eV too narrow in ionic ones."}, "notes": ["HSE06's band edges were sought on its k-mesh, at points where the ground state's bands lie at or near their edges, and where its own levels pointed to a narrower gap. So a place that symmetry doesn't fix is usually taken from those bands, and is only rough.", "Coordinates of k are in the reciprocal axes of the conventional cell."], "structure": {"cell": {"a": 6.918, "b": 11.979, "c": 8.319, "beta": 106.1}, "sites": [["Cs", "2a", 0, 0, 0], ["Cs", "4g", 0, 0.3311, 0], ["Y", "4h", 0, 0.1665, 0.5], ["Sc", "2d", 0, 0.5, 0.5], ["S", "4i", 0.2394, 0, 0.681], ["S", "8j", 0.2204, 0.3396, 0.6797]], "relaxed_in": "r²SCAN+rVV10", "starting_structure": "a calculated one from the Alexandria database"}, "values": {"band_gap_eV": 2.9, "gap_type": "indirect", "valence_top_at": "Γ", "conduction_bottom_at": "zone-boundary point k = (0, 1, 0)", "least_direct_gap_eV": 3.27, "least_direct_gap_at": "near k = (0.5, 0.32, −0.48)", "band_gap_with_spin_orbit_eV": 2.86}, "ground_state": {"method": "r²SCAN+rVV10", "program": "dft", "energy_above_hull_meV_per_atom": 10, "band_gap_eV": 2.28, "magnetic_order": "none"}, "notes_on_the_results": {"notes": ["The gap with spin–orbit coupling is HSE06's, less the 0.04 eV that the coupling takes from the gap in r²SCAN on this structure."]}, "run_times": {"this_property": ["HSE06 single point with band energies (12 atoms, 30 k-points, bands at 5 k-points): 18 s on 16 vCPUs (Intel Xeon).", "r²SCAN single point, 2 runs (12 atoms): 13 s (30 k-points) and 29 s (135 k-points) on 4 vCPUs (Intel Xeon).", "r²SCAN single point with band energies, 2 runs (12 atoms, 30 k-points): 7 s (bands at 77 k-points) and 9 s (bands at 51 k-points) on 16 vCPUs (Intel Xeon).", "r²SCAN single point with band energies, 3 runs (12 atoms, 30 k-points): from 12 s (bands at 17 k-points) to 17 s (bands at 36 k-points) on 4 vCPUs, summing to 42 s.", "r²SCAN+SOC single point with band energies (12 atoms, 30 k-points, with a search for the band edges over many further k-points): 21 s on 16 vCPUs (Intel Xeon).", "Together these used 20 vCPU-minutes.", "Of these, the runs added for a study of the band edges with spin–orbit coupling (methods run: r²SCAN, r²SCAN+SOC) used 15 vCPU-minutes.", "A calculation may also rest on runs that weren't added for it."]}}